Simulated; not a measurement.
{"formula": "Na4CdP2", "space_group": "R-3m", "property": "band gap under pressure", "method": {"name": "r²SCAN+rVV10, from cells of slightly less and more volume with the shape and atoms relaxed, at 0 K", "program": "dft", "known_error": "In our tests of r²SCAN on nine mostly stiff crystals without moments, the gap's dE/d ln V was on average 1.0 eV from the measured one and its dE/dP 7 meV per GPa, though a soft crystal's error per GPa can be many times that."}, "notes": ["The remaining notes are on the crystal's structure and ground state.", "The gap in r²SCAN+rVV10 is typically 20 to 30% too narrow, by our tests."], "structure": {"cell": {"a": 4.968, "c": 25.486}, "sites": [["Na", "6c", 0, 0, 0.2065], ["Na", "6c", 0, 0, 0.4057], ["Cd", "3a", 0, 0, 0], ["P", "6c", 0, 0, 0.0938]], "relaxed_in": "r²SCAN+rVV10", "starting_structure": "a calculated one from the Materials Project"}, "values": {"gap_slope_with_pressure_meV_per_GPa": 73.2, "gap_slope_with_log_volume_eV": -1.94, "least_direct_gap_slope_with_log_volume_eV": -2.09, "hydrostatic_bulk_modulus_GPa": 26.5}, "ground_state": {"method": "r²SCAN+rVV10", "program": "dft", "energy_above_hull_meV_per_atom": 19, "band_gap_eV": 1.15, "magnetic_order": "none"}, "notes_on_the_results": {"notes": ["With 2% less and more volume (steps of 0.02 in ln V), and the shape and atoms relaxed, the pressure changes by +0.55 and −0.51 GPa, which is a bulk modulus of 26.5 GPa. Each 1% of volume changes a by 0.37% and c by 0.27%.", "The r²SCAN+rVV10 gap changes by +39 meV when squeezed and by −39 meV when stretched, so dE/d ln V is −1.94 eV and dE/dP is 73.2 meV per GPa.", "The least direct gap changes by +42 meV when squeezed and by −42 meV when stretched, so its dE/d ln V is −2.09 eV and its dE/dP is 79.0 meV per GPa."]}, "run_times": {"this_property": ["r²SCAN+rVV10 relaxation in a fixed cell, 5 runs (7 atoms, 256 k-points): from 6 s (1 step) to 10 s (4 steps) on 16 vCPUs (AMD EPYC), summing to 40 s.", "r²SCAN+rVV10 single point with band energies, 3 runs (7 atoms, 50 k-points, bands at 26 k-points): 9 to 11 s each on 4 vCPUs (AMD EPYC), summing to 29 s.", "Together these used 13 vCPU-minutes."]}}